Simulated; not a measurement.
{"formula": "Ag2Te2O7", "space_group": "Imma", "property": "electronic permittivity and Born charges", "method": {"name": "HSE06 perturbation theory, with the ions held, on the structure from r²SCAN", "program": "dft", "known_error": "In our tests of HSE06 on 19 crystals without moments, the electronic permittivity was typically 2% from the measured one, and at worst 35% too low."}, "notes": ["HSE06, or a U, can also open a gap in a crystal that is really a metal, and an insulator's response then doesn't apply to it.", "The indices and the reflectance, at normal incidence, hold well below the gap and above the vibrations, and the polarisability is by Clausius and Mossotti's relation. A single permittivity is a mean over directions, and the single index and the reflectance follow from the mean electronic permittivity. The principal indices are listed lowest first, and the birefringence is their spread.", "Tensors have x along a and y in the plane of a and b, and a Born tensor is that of the atom at its site's listed position, with a row for each direction of the field. An element's sites are numbered in the structure's order.", "The structure's stability wasn't tested in HSE06.", "The remaining notes are on the crystal's structure and ground state.", "The ground state's two gaps alone don't show whether spin–orbit coupling has inverted the bands.", "r²SCAN puts Cu's and Ag's filled d levels too high, so such a compound's gap is typically 0.8 to 1.5 eV too narrow, and can close."], "caution": "Some of these results are doubtful; see the notes after them.", "values": {"electronic_permittivity": 4.93, "refractive_index": 2.22, "principal_refractive_indices": [2.142, 2.155, 2.358], "birefringence": 0.216, "reflectance_below_the_gap": 0.144, "electronic_polarisability_Å3_per_formula_unit": 19.2, "electronic_permittivity_tensor": [[4.59, 0, 0], [0, 4.65, 0], [0, 0, 5.56]], "born_charges_e": [{"site": "Ag1", "mean": 1.29, "tensor": [[1.47, 0, 0], [0, 1.11, -0.05], [0, -0.35, 1.28]]}, {"site": "Ag2", "mean": 1.36, "tensor": [[1.29, 0, -0.29], [0, 1.51, 0], [-0.47, 0, 1.28]]}, {"site": "Te1", "mean": 5.42, "tensor": [[5.97, 0, 0], [0, 6.21, 0.78], [0, 1.91, 4.09]]}, {"site": "Te2", "mean": 6.03, "tensor": [[6.49, 0, 0.68], [0, 6.1, 0], [0.3, 0, 5.52]]}, {"site": "O1", "mean": -2.31, "tensor": [[-3.92, 0, 0], [0, -1.56, 0], [0, 0, -1.45]]}, {"site": "O2", "mean": -1.43, "tensor": [[-1.35, 0, 0], [0, -1.53, 0.29], [0, 0.29, -1.42]]}, {"site": "O3", "mean": -2.23, "tensor": [[-2.15, -0.89, -0.59], [-0.87, -2.58, -0.88], [-0.51, -0.97, -1.97]]}]}, "structure": {"cell": {"a": 7.299, "b": 10.229, "c": 7.578}, "sites": [["Ag", "4a", 0, 0, 0], ["Ag", "4c", 0.25, 0.25, 0.25], ["Te", "4b", 0, 0, 0.5], ["Te", "4d", 0.25, 0.25, 0.75], ["O", "4e", 0, 0.25, 0.8394], ["O", "8h", 0, 0.0837, 0.2826], ["O", "16j", 0.2023, 0.1205, 0.5731]], "relaxed_in": "r²SCAN", "starting_structure": "a calculated one from the Materials Project"}, "ground_state": {"method": "r²SCAN", "program": "dft", "energy_above_hull_meV_per_atom": 0, "magnetic_order": "none"}, "notes_on_the_results": {"notes": ["The crystal has no gap in r²SCAN, and a separate run found one of 0.67 eV in HSE06. Band gap in HSE06, with spin–orbit coupling: 0.65 eV, against 0.67 eV without it.", "Where the gap without exact exchange is narrow or closed, as it is here, HSE06's electronic permittivity can be far off."]}, "run_times": {"this_property": ["HSE06 single point (22 atoms, 3×3×3 k-mesh): 30 s on 16 vCPUs (AMD EPYC).", "HSE06 DFPT permittivity and Born charges with their ground state (22 atoms, 3×3×3 k-mesh, 4×4×4 k-mesh for the field's response in a reduced basis, 2×2×2 k-mesh for the exact exchange in that response): 33 min on 32 vCPUs (AMD EPYC).", "Together these used 18 vCPU-hours."]}}